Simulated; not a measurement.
{"formula": "CaMgZn", "space_group": "Cmcm", "property": "plasma frequency and Fermi velocity", "method": {"name": "r²SCAN", "program": "The DFT code and BoltzTraP2 26.3.1", "known_error": "In our tests on 28 metals, its plasma frequencies missed the measured ones by 13% in the median and were mostly too high, most of all in the magnets Fe and FeSn, at 1.7 and 2.6 times the measured."}, "notes": ["BoltzTraP2 interpolated the bands from 1616 irreducible k-points. The sums over the Fermi surface are at 300 K, without spin–orbit coupling. The plasma frequency is Drude's, unscreened. All electrons are taken to have one mean free path λ, which isn't calculated. Correlations that make electrons heavier are left out."], "values": {"plasma_frequency_eV": 5.37, "rms_fermi_velocity_1e5_m_per_s": 6.5, "resistivity_times_mean_free_path_1e-16_ohm_m2": 12.2, "lowest_plasma_frequency_eV": 4.88, "highest_plasma_frequency_eV": 6.12, "resistivity_times_mean_free_path_along_best_axis_1e-16_ohm_m2": 10.5, "resistivity_times_mean_free_path_along_worst_axis_1e-16_ohm_m2": 14.0}, "structure": {"cell": {"a": 4.533, "b": 10.941, "c": 5.933}, "sites": [["Ca", "4c", 0, 0.2942, 0.25], ["Mg", "4a", 0, 0, 0], ["Zn", "4c", 0, 0.5867, 0.25]], "relaxed_in": "r²SCAN", "starting_structure": "a calculated one from the Alexandria database"}, "ground_state": {"method": "r²SCAN", "program": "dft", "energy_above_hull_meV_per_atom": 32, "magnetic_order": "none"}, "notes_on_the_results": {"notes": ["The plasma frequency is 6.12 eV along a, 5.02 along c and 4.88 along b, with a root mean square of 5.37. On their own k-mesh, these sums have 0.64 states per eV and atom at the Fermi level.", "The resistivity times λ is 10.5 × 10⁻¹⁶ Ω m² along a, 12.6 along b and 14.0 along c, with a harmonic mean of 12.2.", "The remaining notes are on the crystal's structure and ground state.", "Another structure of this formula, one from Alexandria in space group Pnma, lies 14 meV per atom below the crystal."]}, "run_times": {"this_property": ["r²SCAN single point with band energies (6 atoms, 320 k-points, bands at 98 k-points): 13 s on 4 vCPUs (Intel Xeon).", "r²SCAN single point with band energies, 6 runs (6 atoms, 320 k-points): from 6 s (bands at 261 k-points) to 15 s (bands at 1,616 k-points) on 16 vCPUs (Intel Xeon), summing to 50 s.", "BoltzTraP2, band interpolation and Boltzmann transport, 4 runs (6 atoms, 4 bands): from 7 s (261 irreducible k-points) to 19 s (1,616 irreducible k-points) on 4 vCPUs (Intel Xeon), summing to 44 s.", "Together these used 17 vCPU-minutes."]}}